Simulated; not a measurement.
{"property": "binding energies and charge levels of a defect pair", "host": "monoclinic HfO₂", "formula": "HfO2", "space_group": "P2_1/c", "defect": "La on a site of Hf next to Ta on a site of Hf", "symbol": "La_Hf–Ta_Hf", "method": "The defects' values and the gaps are calculated by DFT, and not measured. The main ones are the hybrid HSE06's, with PBE0's and r²SCAN's beside them where those were obtained. The program is the DFT code, a plane-wave PAW code, at 420 eV, with one mean-value k-point in each supercell. In every functional the cell is held at r²SCAN's lattice, and the host's sites and the distances between them are r²SCAN's. At each charge r²SCAN relaxed many starts in the small cell (sites, bonds made or broken, spins and random moves), and the best of those in the main cell. HSE06 then relaxed the best few at the charges that might be stable, with further starts where a carrier might settle on one atom. PBE0, whose gap is wider, relaxed HSE06's lowest states again. Charged cells have Kumagai and Oba's correction (Phys. Rev. B 89, 195205), by our own code, with the static permittivity. Band edges are the perfect crystal's in the same functional, a hybrid's from a coarse mesh plus r²SCAN's change to a fine one, and they aren't shifted to the measured gap. As a check of the size, r²SCAN's lowest structures were relaxed again in the large cell. There is no spin–orbit coupling, dispersion term or vibrational energy. Each run's spin is collinear and fixed. Open shells with no net spin were tried only on dangling bonds in a covalent crystal, or where some moments had turned over by themselves. Holes on separate anions were mostly tried only with parallel spins, so their net spin is undecided.", "known_error": "Against 60 measured levels of pairs, most of them in Si and none a deep one in an oxide, this method's HSE06 missed by 0.09 eV on average and by at most 0.42, so close levels or spins may be in the wrong order, and 14 of the 60 came out metastable or at or beyond a band's edge. Against 18 measured binding energies HSE06 missed by 0.21 eV on average and by at most 0.74, nearly always binding too strongly. Other functionals' values weren't checked against measurements. Levels in wide-gap oxides and nitrides are probably less sure, since they move with the share of exact exchange. The large cell moved about 95% of r²SCAN's levels and bindings by 0.09 eV or less, though it tends to move a layered host's further. Searching 61 defects again, with three times the random moves, found a lower state in HSE06 for 5 of them, by 0.2 to 0.5 eV, and at 7 of 183 stable charges.", "definitions": "The two parts are nearest neighbours of their kinds of site, and an interstitial lies beside its partner or on an atom beside it. A binding energy is the separate parts' energy less the pair's, so it's positive where they attract. At a fixed charge the parts share it in the cheapest way that their counted states allow, which may leave a hole (h⁺) or an electron (e⁻) to the crystal. At a given Fermi level each has its own stable charge, and electrons come and go at that level. A neutral defect is the lowest of its neutral state and its charged ones with their carriers given to the crystal, at the band's edge or self-trapped. Each charge has the lowest sites, shape and spin that were found for it, so a level may join states on unlike sites. Levels are thermodynamic. Stable charges, structures and unlabelled values are HSE06's. A level at or just beyond an edge is of a localised state, and may lie inside the real gap, above all where HSE06's is too narrow. Another functional's values are for the same charges, from its own valence band, and may lie outside its own gap. They're left out where no such state was obtained in it, or its lowest isn't counted. A state isn't counted if a carrier has over 30% of its weight spread on the far half of the atoms, so shallow, hydrogen-like levels are missing, and such a donor or acceptor shows as charged across the gap. Nor is one in which the host breaks down at an extreme charge, by joining its anions with more holes than the parts bring or by further atoms leaving their sites, though most that have a milder charge's shape do count, as do most pairs with v_O at +2. Such states weren't searched in full. A state's energy is its cell's less the perfect cell's, with its electrons exchanged at the valence band's top and no reservoir for its atoms. Its nearest atoms are in Å from its middle. An atom's moment is the spin in its share of the cell, which can be a neighbour's dangling bond's. A small v is a vacancy.", "notes_with_values_in_HSE06_unless_they_name_another_method": ["Some of these results are doubtful; see the notes after them."], "band_gap_eV": {"HSE06": 5.69, "PBE0": 6.45, "r2SCAN": 4.59}, "binding_energies": {"at_fixed_charge": [{"reaction": "La_Hf(+1) + Ta_Hf(+1) → La_Hf–Ta_Hf(+2)", "binding_eV": {"HSE06": 0.07, "PBE0": 0.07}}, {"reaction": "La_Hf(0) + Ta_Hf(+1) → La_Hf–Ta_Hf(+1)", "binding_eV": {"HSE06": 0.19, "PBE0": 0.19, "r2SCAN": 0.18, "r2SCAN_in_the_large_cell": 0.2}}, {"reaction": "La_Hf(-1) + Ta_Hf(+1) → La_Hf–Ta_Hf(0)", "binding_eV": {"HSE06": 0.34, "PBE0": 0.34, "r2SCAN": 0.33, "r2SCAN_in_the_large_cell": 0.33}}, {"reaction": "La_Hf(-1) + Ta_Hf(0) → La_Hf–Ta_Hf(-1)", "binding_eV": {"HSE06": 0.14, "PBE0": 0.14, "r2SCAN": 0.16, "r2SCAN_in_the_large_cell": 0.16}}, {"reaction": "La_Hf(-1) + Ta_Hf(-1) → La_Hf–Ta_Hf(-2)", "binding_eV": {"HSE06": -0.05, "PBE0": -0.05, "r2SCAN": -0.03, "r2SCAN_in_the_large_cell": -0.03}}], "by_fermi_level_in_HSE06": [{"fermi_level": "the host's own trapped hole's", "reaction": "La_Hf(+2) + Ta_Hf(+1) + e⁻ → La_Hf–Ta_Hf(+2)", "binding_eV": {"HSE06": -0.03}}, {"fermi_level": "mid-gap", "reaction": "La_Hf(-1) + Ta_Hf(+1) → La_Hf–Ta_Hf(0)", "binding_eV": {"HSE06": 0.34}}, {"fermi_level": "the conduction band's bottom", "reaction": "La_Hf(-1) + Ta_Hf(-1) → La_Hf–Ta_Hf(-2)", "binding_eV": {"HSE06": -0.05}}], "between_neutral_defects_in_HSE06": {"binding_eV": {"HSE06": 4.16}, "with_their_carriers_in_the_crystal": []}, "further_apart_in_r2SCAN": {"charge": 0, "about": "Some pairings beyond nearest neighbours, on the nearest pair's kinds of site, each relaxed once at its spin, with no search. A negative energy means that it's bound more strongly.", "pairings": [{"sites_apart_Å": 4.54, "energy_above_the_nearest_pair_eV": {"r2SCAN": 0.21}}]}}, "stable_charges_in_HSE06": [2, 1, 0, -1, -2], "charge_transition_levels": [{"transition": "(+2/+1)", "above_valence_band_eV": {"HSE06": 0.22, "PBE0": 0.61}, "below_conduction_band_in_HSE06_eV": 5.46}, {"transition": "(+1/0)", "above_valence_band_eV": {"HSE06": 0.59, "PBE0": 0.97, "r2SCAN": 0.0, "r2SCAN_in_the_large_cell": 0.04}, "below_conduction_band_in_HSE06_eV": 5.1}, {"transition": "(0/-1)", "above_valence_band_eV": {"HSE06": 4.75, "PBE0": 5.15, "r2SCAN": 4.03, "r2SCAN_in_the_large_cell": 4.03}, "below_conduction_band_in_HSE06_eV": 0.93}, {"transition": "(-1/-2)", "above_valence_band_eV": {"HSE06": 5.37, "PBE0": 5.77, "r2SCAN": 4.52, "r2SCAN_in_the_large_cell": 4.53}, "below_conduction_band_in_HSE06_eV": 0.32}], "parts_alone": {"La_Hf": {"stable_charges_in_HSE06": [2, 1, 0, -1], "charge_transition_levels": [{"transition": "(+2/+1)", "above_valence_band_eV": {"HSE06": 0.21, "PBE0": 0.59}, "below_conduction_band_in_HSE06_eV": 5.48}, {"transition": "(+1/0)", "above_valence_band_eV": {"HSE06": 0.35, "PBE0": 0.73}, "below_conduction_band_in_HSE06_eV": 5.34}, {"transition": "(0/-1)", "above_valence_band_eV": {"HSE06": 0.74, "PBE0": 1.12, "r2SCAN": 0.15, "r2SCAN_in_the_large_cell": 0.17}, "below_conduction_band_in_HSE06_eV": 4.95}]}, "Ta_Hf": {"stable_charges_in_HSE06": [1, 0, -1], "charge_transition_levels": [{"transition": "(+1/0)", "above_valence_band_eV": {"HSE06": 4.55, "PBE0": 4.95, "r2SCAN": 3.86, "r2SCAN_in_the_large_cell": 3.86}, "below_conduction_band_in_HSE06_eV": 1.13}, {"transition": "(0/-1)", "above_valence_band_eV": {"HSE06": 5.18, "PBE0": 5.58, "r2SCAN": 4.34, "r2SCAN_in_the_large_cell": 4.34}, "below_conduction_band_in_HSE06_eV": 0.51}]}}, "states": [{"method": "HSE06", "charge": 2, "stable_for_fermi_levels_eV": [0.0, 0.22], "net_spin_μB": 2, "structure": "One Ta lies on a 7-fold site of Hf, with 7 O at 1.89 to 2.22 Å. One La lies on a 7-fold site of Hf, with 7 O at 2.29 to 2.43 Å. Those two atoms are 3.98 Å apart. Its largest moments, in μB, are 0.80 on O, 0.47 on O and 0.46 on O.", "energy_eV": {"HSE06": 15258.808}, "of_which_Kumagai_Oba_correction_eV": 0.184, "nearest_atoms": ["Ta 1.40 1.40 -0.18", "La -1.40 -1.40 0.18", "O -0.20 0.44 -0.48", "O 0.25 2.83 0.50", "O 2.01 -0.01 1.18", "O 2.92 2.44 -1.11", "O 0.71 2.01 -2.05", "O 2.49 2.40 1.43", "O 2.42 -0.17 -1.37", "O 0.69 -2.34 0.64", "O -0.72 -0.60 2.29", "O -2.42 -2.89 -1.35", "O -2.71 -2.94 1.49", "O -2.62 -0.14 -1.48", "O -3.14 -0.11 1.29", "O -4.66 -3.09 -2.07", "O 2.56 -2.72 1.51"], "next_state_found": {"method": "HSE06", "higher_by_eV": {"HSE06": 0.16}, "net_spin_μB": 2, "structure": "One Ta lies on a 7-fold site of Hf, with 7 O at 1.89 to 2.21 Å. One La lies on a 7-fold site of Hf, with 7 O at 2.27 to 2.47 Å. Those two atoms are 3.97 Å apart. Its largest moments, in μB, are 0.66 on O, 0.48 on O, 0.46 on O and 0.26 on O."}}, {"method": "HSE06", "charge": 1, "stable_for_fermi_levels_eV": [0.22, 0.59], "net_spin_μB": 1, "structure": "One Ta lies on a 7-fold site of Hf, with 7 O at 1.89 to 2.22 Å. One La lies on a 7-fold site of Hf, with 7 O at 2.29 to 2.42 Å. Those two atoms are 3.97 Å apart. Its largest moments, in μB, are 0.48 on O and 0.46 on O.", "energy_eV": {"HSE06": 15259.032}, "of_which_Kumagai_Oba_correction_eV": 0.025, "nearest_atoms": ["Ta 1.40 1.39 -0.20", "La -1.40 -1.39 0.20", "O -0.19 0.42 -0.49", "O 0.27 2.82 0.48", "O 2.92 2.43 -1.13", "O 2.01 -0.02 1.17", "O 0.71 1.99 -2.07", "O 2.50 2.38 1.42", "O 2.42 -0.18 -1.38", "O -2.30 -2.89 -1.30", "O 0.69 -2.35 0.63", "O -0.71 -0.61 2.31", "O -2.71 -2.94 1.49", "O -2.65 -0.17 -1.48", "O -3.14 -0.11 1.30", "O 2.56 -2.74 1.50"], "next_state_found": {"method": "HSE06", "higher_by_eV": {"HSE06": 0.08}, "net_spin_μB": 1, "structure": "One La lies on a 7-fold site of Hf, with 7 O at 2.22 to 2.45 Å. One Ta lies on a 7-fold site of Hf, with 7 O at 1.89 to 2.28 Å. Those two atoms are 3.38 Å apart. Its largest moments, in μB, are 0.55 on O and 0.40 on O."}}, {"method": "HSE06", "charge": 0, "stable_for_fermi_levels_eV": [0.59, 4.75], "net_spin_μB": 0, "structure": "One La lies on a 7-fold site of Hf, with 7 O at 2.24 to 2.44 Å. One Ta lies on a 7-fold site of Hf, with 7 O at 1.92 to 2.23 Å. Those two atoms are 3.37 Å apart.", "energy_eV": {"HSE06": 15259.62}, "of_which_Kumagai_Oba_correction_eV": 0, "nearest_atoms": ["La -1.22 0.19 -1.15", "Ta 1.22 -0.19 1.15", "O -0.36 0.90 1.01", "O 0.04 -1.62 1.78", "O 0.72 -0.83 -0.64", "O 1.86 1.27 2.48", "O 2.28 -1.17 2.71", "O 2.87 -1.24 0.22", "O 2.25 1.37 -0.07", "O -0.08 2.00 -1.84", "O -2.07 -1.34 -2.65", "O -2.89 1.46 0.01", "O -2.48 -1.40 0.17", "O -2.48 1.40 -2.84"], "next_state_found": {"method": "HSE06", "higher_by_eV": {"HSE06": 0.03}, "net_spin_μB": 0, "structure": "One La lies on a 7-fold site of Hf, with 7 O at 2.23 to 2.43 Å. One Ta lies on a 7-fold site of Hf, with 7 O at 1.90 to 2.20 Å. Those two atoms are 3.52 Å apart."}}, {"method": "HSE06", "charge": -1, "stable_for_fermi_levels_eV": [4.75, 5.37], "net_spin_μB": 1, "structure": "One Ta lies on a 7-fold site of Hf, with 7 O at 1.98 to 2.25 Å. One La lies on a 7-fold site of Hf, with 7 O at 2.25 to 2.45 Å. Those two atoms are 3.35 Å apart. Its largest moments, in μB, are 0.66 on Ta.", "energy_eV": {"HSE06": 15264.374}, "of_which_Kumagai_Oba_correction_eV": 0.16, "nearest_atoms": ["Ta 1.24 -0.18 1.12", "La -1.24 0.18 -1.12", "O 0.77 -0.77 -0.71", "O -0.44 0.95 1.01", "O 0.01 -1.66 1.80", "O 1.81 1.31 2.53", "O 2.29 -1.19 2.72", "O 2.26 1.40 -0.08", "O 2.92 -1.30 0.14", "O -0.10 1.99 -1.84", "O -2.08 -1.35 -2.64", "O -2.95 1.46 0.00", "O -2.51 -1.41 0.18", "O -2.50 1.39 -2.83"], "next_state_found": {"method": "HSE06", "higher_by_eV": {"HSE06": 0.06}, "net_spin_μB": 1, "structure": "One La lies on a 7-fold site of Hf, with 7 O at 2.25 to 2.44 Å. One Ta lies on a 7-fold site of Hf, with 7 O at 1.94 to 2.31 Å. Those two atoms are 3.88 Å apart. Its largest moments, in μB, are 0.66 on Ta."}}, {"method": "HSE06", "charge": -2, "stable_for_fermi_levels_eV": [5.37, 5.69], "net_spin_μB": 2, "structure": "One Ta lies on a 7-fold site of Hf, with 7 O at 2.04 to 2.28 Å. One La lies on a 7-fold site of Hf, with 7 O at 2.23 to 2.47 Å. Those two atoms are 3.37 Å apart. Its largest moments, in μB, are 1.20 on Ta.", "energy_eV": {"HSE06": 15269.742}, "of_which_Kumagai_Oba_correction_eV": 0.491, "nearest_atoms": ["Ta 1.26 -0.18 1.11", "La -1.26 0.18 -1.11", "O 0.68 -0.86 -0.72", "O -0.48 0.97 1.00", "O -0.05 -1.71 1.80", "O 1.78 1.37 2.57", "O 2.33 -1.23 2.73", "O 2.23 1.43 -0.11", "O -0.13 1.98 -1.87", "O 2.94 -1.32 0.07", "O -2.12 -1.35 -2.65", "O -2.56 -1.42 0.17", "O -3.00 1.45 -0.02", "O -2.53 1.38 -2.84"], "next_state_found": {"method": "HSE06", "higher_by_eV": {"HSE06": 0.12}, "net_spin_μB": 2, "structure": "One Ta lies on a 7-fold site of Hf, with 7 O at 2.05 to 2.28 Å. One La lies on a 7-fold site of Hf, with 7 O at 2.24 to 2.44 Å. Those two atoms are 3.42 Å apart. Its largest moments, in μB, are 1.22 on Ta."}}, {"method": "HSE06", "charge": -3, "stable_for_fermi_levels_eV": null, "net_spin_μB": 1, "structure": "One Ta lies on a 7-fold site of Hf, with 7 O at 2.06 to 2.27 Å. One La lies on a 7-fold site of Hf, with 7 O at 2.23 to 2.49 Å. Those two atoms are 3.43 Å apart. Its largest moments, in μB, are 0.76 on Ta.", "energy_eV": {"HSE06": 15275.708}, "of_which_Kumagai_Oba_correction_eV": 0.95}, {"method": "HSE06", "charge": -4, "stable_for_fermi_levels_eV": null, "net_spin_μB": 0, "structure": "One La lies on a 7-fold site of Hf, with 7 O at 2.22 to 2.53 Å. One Ta lies 0.33 Å from a 7-fold site of Hf, with 7 O at 2.12 to 2.35 Å. Those two atoms are 3.51 Å apart.", "energy_eV": {"HSE06": 15281.848}, "of_which_Kumagai_Oba_correction_eV": 1.662}, {"method": "HSE06", "charge": -5, "stable_for_fermi_levels_eV": null, "net_spin_μB": 1, "structure": "One La lies 0.37 Å from a 7-fold site of Hf, with 7 O at 2.24 to 2.59 Å. One Ta lies on a 7-fold site of Hf, with 7 O at 2.05 to 2.38 Å. Those two atoms are 3.31 Å apart. Its largest moments, in μB, are 0.96 on Ta.", "energy_eV": {"HSE06": 15288.093}, "of_which_Kumagai_Oba_correction_eV": 2.299}, {"method": "HSE06", "charge": -6, "stable_for_fermi_levels_eV": null, "net_spin_μB": 0, "structure": "One La lies 0.43 Å from a 7-fold site of Hf, with 7 O at 2.24 to 2.66 Å. One Ta lies 0.37 Å from a 7-fold site of Hf, with 7 O at 2.10 to 2.34 Å. Those two atoms are 3.39 Å apart. Of the host's other atoms, these have drawn together: Hf–O from 3.73 to 2.88 Å.", "energy_eV": {"HSE06": 15294.29}, "of_which_Kumagai_Oba_correction_eV": 3.228}], "search": {"charges_tried": [-6, -5, -4, -3, -2, -1, 0, 1, 2, 3], "r2SCAN_relaxations_in_the_small_cell": 532, "r2SCAN_relaxations_in_the_main_cell": 56, "HSE06_relaxations": 35}, "host_crystal": {"lattice": "relaxed in r²SCAN", "primitive_cell_Å": ["5.1140 0.0000 -0.0063", "0.0000 5.1815 0.0000", "-0.8642 0.0000 5.2243"], "atoms_Å": ["Hf 0.8923 0.2168 1.5230", "Hf 3.3574 4.9648 3.6950", "Hf 3.7896 2.8075 1.0828", "Hf 0.4602 2.3740 4.1351", "O -0.1845 3.8465 2.7241", "O 4.4343 1.3350 2.4938", "O 4.0022 1.2557 5.1060", "O 0.2476 3.9258 0.1120", "O 1.6318 0.8613 3.4243", "O 2.6180 4.3202 1.7937", "O 2.1859 3.4521 4.4058", "O 2.0639 1.7294 0.8121"], "static_permittivity_in_r2SCAN_xx_yy_zz": [19.8, 18.3, 15.0], "supercells": {"small": {"atoms": 96, "nearest_image_Å": 10.6}, "main": {"atoms": 144, "nearest_image_Å": 12.4, "matrix": [[-1, 2, -1], [1, 2, 1], [2, -1, -1]], "k_point": [0.23, -0.23, -0.208]}, "large": {"atoms": 288, "nearest_image_Å": 15.9}}}, "notes_on_the_results": {"notes_with_values_in_HSE06_unless_they_name_another_method": ["La_Hf–Ta_Hf(+2) has a state in which atoms of the host have joined or left their sites to take the further holes, which isn't counted. It would lie under the less positive charges for a Fermi level below 0.63 eV. The state that is given lies 0.45 eV above it.", "La_Hf(+1) has a state in which atoms of the host have joined or left their sites to take the further holes, which isn't counted. It would lie under the less positive charges for a Fermi level below 0.79 eV. The state that is given lies 0.49 eV above it.", "La_Hf(+2) has a state in which atoms of the host have joined or left their sites to take the further holes, which isn't counted. It would lie under the less positive charges for a Fermi level below 0.55 eV. The state that is given lies 0.54 eV above it.", "In HSE06 the host traps a hole by itself, 0.10 eV from the band's edge, so a further one that a defect holds no more than 0.05 eV deeper isn't counted."]}, "run_times": ["search of many r²SCAN relaxations, four at a time, in the small cell, 13 runs (96 atoms): 2,081 to 4,610 s each on 16 vCPUs (AMD EPYC).", "r²SCAN relaxation, in the main cell, 58 runs: 74 to 563 s each on 8 vCPUs (AMD EPYC).", "HSE06 band edges, in the primitive cell (12 atoms): 17 s on 32 vCPUs (AMD EPYC).", "r²SCAN band edges, in the primitive cell, 2 runs (12 atoms): 8 to 42 s each on 32 vCPUs (AMD EPYC).", "HSE06 relaxation, in the main cell, 36 runs: 7 to 53 s each on one H100.", "r²SCAN relaxation, in the large cell: 94 s on 32 vCPUs (AMD EPYC).", "r²SCAN relaxation, in the large cell, 4 runs: 7 to 14 s each on one H100.", "PBE0 relaxation, in the main cell, 6 runs: 7 to 14 s each on one H100.", "PBE0 band edges, in the primitive cell (12 atoms): 15 s on 32 vCPUs (AMD EPYC)."]}